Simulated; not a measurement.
{"formula": "C10H20N2O3", "space_group": "P1", "property": "Bader charges", "method": {"name": "r²SCAN+rVV10, with Bader's analysis of the density", "program": "our DFT code", "known_error": "In our tests on over 100 crystals, our DFT code's and VASP's mean charges of an element differed by 0.01 e in the median, and by about 0.3 e at most, in perchlorates, where our DFT code's match a calculation with all the electrons."}, "notes": ["Sites are numbered by element in the order of the structure's list, and are given only where an element's atoms differ by 0.05 e or more.", "A Bader charge is not an oxidation state: in a salt it's usually smaller, and in an alloy it also counts how the atoms share the space.", "Our own script averages the atoms' charges, and gives any maximum of the density on a bond between two like atoms of a non-metal or metalloid to those atoms.", "The remaining notes are on the crystal's structure and ground state.", "In a crystal of molecules, the gap in r²SCAN+rVV10 was typically 35 to 45% narrower than by G₀W₀ in our tests."], "caution": "The crystal's structure or ground state is in some doubt; see the notes after the results.", "structure": {"cell": {"a": 5.031, "b": 9.677, "c": 12.221, "alpha": 77.89, "beta": 83.01, "gamma": 89.89}, "sites": [["C", "1a", 0, 0, 0], ["C", "1a", 0.0669, 0.8418, 0.5535], ["C", "1a", 0.0453, 0.1072, 0.0698], ["C", "1a", 0.1921, 0.0618, 0.4157], ["C", "1a", 0.1979, 0.2955, 0.8978], ["C", "1a", 0.2061, 0.8364, 0.8893], ["C", "1a", 0.369, 0.1183, 0.489], ["C", "1a", 0.3486, 0.9919, 0.3285], ["C", "1a", 0.5209, 0.512, 0.3332], ["C", "1a", 0.5275, 0.678, 0.1418], ["C", "1a", 0.6684, 0.14, 0.7131], ["C", "1a", 0.6921, 0.5901, 0.7846], ["C", "1a", 0.6912, 0.5995, 0.2309], ["C", "1a", 0.7907, 0.5313, 0.5914], ["C", "1a", 0.849, 0.3781, 0.6347], ["C", "1a", 0.8044, 0.4125, 0.1262], ["C", "1a", 0.8677, 0.6235, 0.6717], ["C", "1a", 0.8724, 0.7037, 0.266], ["C", "1a", 1.0233, 0.18, 0.3599], ["C", "1a", 0.9985, 0.2573, 0.0038], ["H", "1a", 0.1477, 0.7297, 0.9371], ["H", "1a", 0.1513, 0.2541, 0.2956], ["H", "1a", 0.0613, 0.8707, 0.8301], ["H", "1a", 0.1683, 0.4027, 0.852], ["H", "1a", 0.1759, 0.2243, 0.8411], ["H", "1a", 0.2049, 0.3886, 0.0866], ["H", "1a", 0.2454, 0.1516, 0.5581], ["H", "1a", 0.2118, 0.9393, 0.2865], ["H", "1a", 0.2481, 0.1026, 0.0936], ["H", "1a", 0.4041, 0.8328, 0.8431], ["H", "1a", 0.4023, 0.2888, 0.9199], ["H", "1a", 0.4006, 0.9597, 0.9816], ["H", "1a", 0.4115, 0.5824, 0.381], ["H", "1a", 0.378, 0.4438, 0.3084], ["H", "1a", 0.513, 0.0414, 0.5214], ["H", "1a", 0.4784, 0.2119, 0.4386], ["H", "1a", 0.4374, 0.7686, 0.171], ["H", "1a", 0.3687, 0.6118, 0.1255], ["H", "1a", 0.4847, 0.915, 0.3677], ["H", "1a", 0.4635, 0.0731, 0.2647], ["H", "1a", 0.4511, 0.3239, 0.6528], ["H", "1a", 0.4723, 0.0878, 0.7264], ["H", "1a", 0.4827, 0.6118, 0.7732], ["H", "1a", 0.5801, 0.5466, 0.579], ["H", "1a", 0.6487, 0.4474, 0.3887], ["H", "1a", 0.6581, 0.7197, 0.0638], ["H", "1a", 0.6677, 0.8041, 0.5965], ["H", "1a", 0.7038, 0.4787, 0.8247], ["H", "1a", 0.7462, 0.1266, 0.7941], ["H", "1a", 0.7538, 0.6536, 0.8416], ["H", "1a", 0.7525, 0.7694, 0.3144], ["H", "1a", 0.8032, 0.0896, 0.6571], ["H", "1a", 0.9136, 0.5662, 0.5101], ["H", "1a", 0.7939, 0.2604, 0.9822], ["H", "1a", 0.8677, 0.1386, 0.3199], ["H", "1a", 0.9283, 0.2364, 0.4222], ["H", "1a", 1.0172, 0.648, 0.3177], ["H", "1a", 0.9816, 0.7717, 0.1916], ["H", "1a", 0.9019, 0.0834, 0.1462], ["H", "1a", 1.0773, 0.6054, 0.6837], ["O", "1a", 0.0815, 0.3395, 0.6447], ["O", "1a", 0.298, 0.802, 0.5567], ["O", "1a", 0.571, 0.3769, 0.1246], ["O", "1a", 0.7737, 0.9778, 0.9761], ["O", "1a", 0.8848, 0.5084, 0.1816], ["O", "1a", 0.9908, 0.9605, 0.4872], ["N", "1a", 0.2173, 0.935, 0.9629], ["N", "1a", 0.6384, 0.2882, 0.6635], ["N", "1a", 0.8502, 0.772, 0.6183], ["N", "1a", 1.0195, 0.3612, 0.0722]], "relaxed_in": "r²SCAN+rVV10", "starting_structure": "a measured one from the Crystallography Open Database"}, "values": {"mean_charges_e": {"C": 0.48, "H": 0.08, "O": -1.24, "N": -1.3}, "charges_of_unlike_sites_e": {"C1": 1.51, "C2": 2.13, "C3": -0.01, "C4": 0.45, "C5": -0.02, "C6": 0.35, "C7": -0.03, "C8": -0.02, "C9": -0.02, "C10": -0.02, "C11": 0.35, "C12": -0.02, "C13": 0.46, "C14": -0.01, "C15": 1.52, "C16": 2.15, "C17": 0.42, "C18": -0.01, "C19": -0.01, "C20": 0.43, "H1": 0.03, "H2": 0.03, "H3": 0.05, "H4": 0.02, "H5": 0.04, "H6": 0.49, "H7": 0.04, "H8": 0.01, "H9": 0.03, "H10": 0.05, "H11": 0.01, "H12": 0.5, "H13": 0.01, "H14": 0.04, "H15": 0.04, "H16": 0.02, "H17": 0.01, "H18": 0.04, "H19": 0.04, "H20": 0.01, "H21": 0.5, "H22": 0.04, "H23": 0.01, "H24": 0.04, "H25": 0.01, "H26": 0.03, "H27": 0.48, "H28": 0.02, "H29": 0.06, "H30": 0.02, "H31": 0.02, "H32": 0.04, "H33": 0.03, "H34": 0.05, "H35": 0.01, "H36": 0.01, "H37": 0.01, "H38": 0.01, "H39": 0.03, "H40": 0.05, "O1": -1.27, "O2": -1.28, "O3": -1.29, "O4": -1.27, "O5": -1.15, "O6": -1.15, "N1": -1.32, "N2": -1.32, "N3": -1.26, "N4": -1.3}, "mean_basin_volumes_Å3": {"C": 7.7, "H": 6.4, "O": 16.8, "N": 14.0}}, "ground_state": {"method": "r²SCAN+rVV10", "program": "our DFT code", "energy_above_hull_meV_per_atom": 94, "magnetic_order": "none"}, "notes_on_the_results": {"notes": ["The remaining notes are on the crystal's structure and ground state.", "The crystal's relaxation moved far from the starting structure.", "Its volume ends 12% smaller and its cell's c ends 11% shorter than in the measured structure from which it began. The calculation leaves out thermal and zero-point expansion."]}, "run_times": {"this_property": ["Our DFT code, r²SCAN+rVV10 single point with Bader charges (70 atoms, 84 k-points): 50 s on 16 vCPUs (AMD EPYC)."]}}